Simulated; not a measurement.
{"formula": "CaLa2Cu", "space_group": "Cmcm", "property": "Bader charges", "method": {"name": "r²SCAN, with Bader's analysis of the density", "program": "our DFT code", "known_error": "In our tests on over 100 crystals, our DFT code's and VASP's mean charges of an element differed by 0.01 e in the median, and by about 0.3 e at most, in perchlorates, where our DFT code's match a calculation with all the electrons."}, "notes": ["A Bader charge is not an oxidation state: in a salt it's usually smaller, and in an alloy it also counts how the atoms share the space.", "Our own script averages the atoms' charges, and gives any maximum of the density on a bond between two like atoms of a non-metal or metalloid to those atoms.", "Electrons between the atoms, as in an electride, count as an atom's unless the density has a maximum there."], "values": {"mean_charges_e": {"Ca": 1.13, "La": 0.37, "Cu": -1.86}, "mean_basin_volumes_Å3": {"Ca": 18.9, "La": 36.2, "Cu": 33.8}}, "structure": {"cell": {"a": 5.06, "b": 12.254, "c": 8.078}, "sites": [["Ca", "4c", 0, 0.0453, 0.25], ["La", "8f", 0, 0.3477, 0.0346], ["Cu", "4c", 0, 0.7938, 0.25]], "relaxed_in": "r²SCAN", "starting_structure": "a calculated one from the Alexandria database"}, "ground_state": {"method": "r²SCAN", "program": "our DFT code", "energy_above_hull_meV_per_atom": 63, "magnetic_order": "none"}, "repeats": [{"of": "Bader's analysis", "report": ["The program critic2 divided VASP's r²SCAN density of our DFT code's structure among the atoms by Bader's method.", "Bader charges, in e, as each element's mean: Ca +1.13, La +0.35 and Cu −1.83."]}], "run_times": {"this_property": ["Our DFT code, r²SCAN single point with Bader charges (8 atoms, 360 k-points): 72 s on 4 vCPUs (Intel Xeon)."]}}